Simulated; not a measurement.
{"step": "Ru(C6H6)(chd)* → Ru(C6H6)* + chd*", "covered_by": "CO*, 12 in the cell, or 7.5 a nm²", "abbreviations": {"chd": "1,3-cyclohexadiene, C6H8", "C6H6": "benzene, C6H6"}, "face": "Ru(0001)", "about": "Part of a network of reactions for the thermal atomic layer deposition of Ru on itself. The slab was cut from the crystal at rev-vdW-DF2's lattice (a = 2.711, c = 4.276 Å), and is 6.4 Å thick, with its lowest 50% of atoms held. In rev-vdW-DF2's tests of this slab with Cl, CO and an adatom, a finer k-mesh than the energies' moved an energy of adsorption by up to 0.01 eV (0.5%), a wider cell (where the site was the same) by 0.01 eV (0.6%), and more held layers by 0.07 eV (3.3%), where the percentages are of those energies' mean size.", "method": "Plane-wave PAW DFT in our DFT code. rev-vdW-DF2 made the structures and vibrations, from starts that learned potentials proposed, and r²SCAN+rVV10, optB88-vdW and RPBE are single points on those structures. optB88-vdW is close kin to rev-vdW-DF2, so their agreement shows little. RPBE has no dispersion, so it binds large fragments too weakly, to the slab and to each other. A star marks what is adsorbed. Energies are electronic, with no zero-point energy unless they say so. PET-MAD ran with D3 dispersion. The slab is Ru100, with its lowest 50 atoms held, in a cell of 1.59 nm² by 27.5 Å, with a dipole correction. Its k-mesh is 2×2 shifted for structures and 3×3 shifted for energies, which are extrapolated from a Gaussian smearing of 0.2 eV. Each energy had a search for lower electronic states. rev-vdW-DF2's also tested for a magnet, and the other methods have spin only where it found one. In a bond or a structure the slab's atoms are marked (s) and the layer's (l), and z is from the slab's highest atom under the layer alone. Atoms count as bonded within 1.22 times the sum of their covalent radii plus 0.1 Å, and hollows of different stacking aren't told apart. Wavenumbers are with the slab held still, so by the reduced mass the stretch of a bond to one of its atoms is too low, by up to about half where that atom is much the lighter. The layer is held still too, so the stretch of a heavy atom's bond to one of its light atoms can be several times too low. The layer's copies are spectators, and whatever the equation names is added to them. Every structure has that same count, which stay whole on the slab but are arranged anew, and its energy is taken against the layer alone, as its own search arranged it, which needn't be the lowest way. What is added can squeeze the spectators into the rest of a small cell, which can cost more than on a wide face at this coverage. Only a metal atom that is added, bare or in a complex, may bond to spectators, and not if one of its ligands is their like. Any other bond to one counts as another species, and so as another step. Whether such a layer would form, or last at a process's temperature, isn't tested here. Each reactant and product is at its lowest found, in a cell of its own with the whole layer. But Ru(C6H6)(chd)* was sought by landing the free molecule, so a lower form may lie behind a barrier. A path may pass through such a form, and the values still count from the given one.", "the_layer_alone_in_rev-vdW-DF2": {"copies_by_their_bonds": {"C to 1 Ru": 9, "C to 3 Ru": 3}}, "search": "The learned potential PET-MAD began 64 scans, tried tops in 64 further arrangements of the spectators, and refined the lowest. DFT tried 2 of its lowest paths, and a lower one may exist. Moves between sites, of the spectators too, are taken to be faster than the step.", "known_errors": ["Against 15 barriers of small molecules on Ru, Rh, Ir and NiAl, derived from measurements (three are those of functionals that match molecular beams, one of them RPBE), the mean absolute error was 0.41 eV (46% of the mean size) in rev-vdW-DF2, 0.50 (55%) in r²SCAN+rVV10, 0.35 (39%) in optB88-vdW and 0.16 (18%) in RPBE. On average rev-vdW-DF2 put the 7 from the gas 0.56 eV (77%) too low, the 5 splittings on the surface 0.29 eV (31%) too low and the 3 recombinations 0.28 eV (22%) too high. In rev-vdW-DF2, 29 differences between them of over 0.2 eV (0.87 on average) were 58% off, and 86% had the right sign. So rev-vdW-DF2 missed our pass mark (0.2 eV and 25%, with differences under 50% off and 85% right in sign). RPBE met it. Trends between faces are barely tested. No measured case had a halogen, a precursor or a large ligand, or was on Mo or a silicide.", "In all 26 whole reactions that were checked against tabulated enthalpies (of metal halides, carbonyls and RuO₄), all four methods put the way from the gaseous precursor to the film too far uphill, by a mean 1.6 to 1.9 eV a molecule (47% to 57% of the mean size). Their spread doesn't show this error, and how it's shared among the steps is unknown.", "That check is of clean faces. Among spectators only two values were checked, water's binding among O on Ru and CO's barrier to burning among O on Rh (with 0.44 of a layer, against the measured 0.5), and the mean absolute error was 0.18 eV (20% of the mean size) in rev-vdW-DF2, 0.33 (37%) in r²SCAN+rVV10, 0.18 (21%) in optB88-vdW and 0.27 (30%) in RPBE. These are too few for a pass.", "A lower arrangement may exist. A fragment that is no step's reactant has seldom had such a start.", "Of 161 random states and tops on covered faces, a search twice as long from another seed found one lower by over 0.1 eV for 29 (18%), by 1.12 eV at most, and only a higher one for 25. It found one for 1 of the 2 that had none.", "In 14 random cases with no spin in the narrower cells, VASP's r²SCAN+rVV10 gave the saddles' heights over their two ends within 0.008 eV of this program's on average (1.0% of their mean size), and 0.04 eV at worst."], "outcome": "On the lowest proposed path DFT couldn't converge this step's saddle, so the barrier is only an estimate, which may be too high or too low. The top is no stationary point: DFT relaxed it with its reacting coordinates held where PET-MAD's path was highest, and with springs on any other bond within the adsorbate that was about to part. Its distances from the slab were held too, as a first relaxation slid away from that point or was otherwise unsound. ", "in_rev-vdW-DF2": {"apart": {"Ru(C6H6)(chd)*": "C to 1 Ru (×5)"}, "at_the_top": {"bonds_to_the_slab_Å": {"C2–Ru(s)": [2.09], "H3–Ru(s)": [1.81], "C14–Ru(s)": [2.2]}, "own_bonds_Å": {"Ru1–C2": 2.14, "Ru1–H3": 1.96, "C2–H3": 1.28, "Ru1–C4": 2.18, "C2–C4": 1.44, "Ru1–C6": 2.28, "C4–C6": 1.41, "C6–C8": 1.5, "C8–C11": 1.53, "Ru1–C14": 2.37, "C2–C14": 1.48, "C11–C14": 1.52, "C14–H15": 1.15, "Ru1–C16": 2.26, "Ru1–C18": 2.37, "C16–C18": 1.41, "Ru1–C20": 2.38, "C18–C20": 1.41, "Ru1–C22": 2.31, "C20–C22": 1.41, "Ru1–C24": 2.28, "C22–C24": 1.42, "Ru1–C26": 2.26, "C16–C26": 1.42, "C24–C26": 1.41}, "bader_charge_e": 0.61, "bader_charges_e": {"Ru1": 0.62, "C2": -0.25, "C4": -0.05, "C6": -0.08, "C8": 0.06, "C11": 0.05, "C14": -0.25, "C16": -0.06, "C18": -0.03, "C20": -0.06, "C22": -0.07, "C24": -0.06, "C26": -0.06}, "work_function_eV": {"the_layer_alone": 6.45, "with_it": 4.76}, "wavenumbers_cm-1": "59i 43 56 69 72 88 128 139 162 199 212 253 268 290 311 319 365 386 398 455 560 569 578 584 602 611 640 756 776 838 854 858 874 884 893 931 943 957 962 975 984 991 997 998 1010 1047 1098 1119 1125 1136 1137 1160 1182 1214 1256 1268 1306 1312 1357 1372 1377 1400 1416 1424 1430 1443 1494 1503 2503 2900 2910 2935 2959 2994 3037 3098 3101 3103 3105 3114 3119", "to_the_nearest_spectators_Å": ["H23–O(l) 2.21", "H19–O(l) 2.55", "H5–O(l) 2.66"]}}, "notes": ["The clean face's top is no saddle.", "In RPBE the reactant lies above the free molecule at this structure, so barriers and rates from that state mean little there."], "doubts": ["The barrier to getting through the layer from the gas has no estimate here, and may be what limits this step."], "run_times": ["a search for a fragment's layers with the learned potential PET-MAD (162 atoms): 6,387 s on 16 vCPUs (Intel Xeon).", "anneals by molecular dynamics, and relaxations with a learned potential, and not DFT (124 atoms): 108 s on one shared H100.", "relaxations with a learned potential, and not DFT (124 atoms): 2 s on one shared H100.", "rev-vdW-DF2 relaxation of a slab in our DFT code, 4 runs (124 atoms): 232 to 694 s each on 16 vCPUs (AMD EPYC).", "rev-vdW-DF2 single point on a slab in our DFT code, with a search for lower electronic states, 3 runs (124 atoms): 91 to 3,045 s each on 16 vCPUs (AMD EPYC, Intel Xeon).", "a search for a fragment's poses with the learned potential PET-MAD (127 atoms): 364 s on 16 vCPUs (AMD EPYC).", "a search for a step's saddles with the learned potential PET-MAD, 2 runs (127 to 151 atoms): 5,656 to 7,848 s each on 16 vCPUs (AMD EPYC).", "a search for a fragment's poses among spectators with the learned potential PET-MAD (151 atoms): 559 s on 16 vCPUs (Intel Xeon).", "rev-vdW-DF2 search for a saddle and its ends in our DFT code, with the learned potential PET-MAD choosing the steps (151 atoms): 16,513 s on 16 vCPUs (AMD EPYC).", "r²SCAN+rVV10 single point on a slab in our DFT code, with a search for lower electronic states, 2 runs (124 to 151 atoms): 758 to 1,275 s each on 16 vCPUs (Intel Xeon).", "optB88-vdW single point on a slab in our DFT code, with a search for lower electronic states, 2 runs (124 to 151 atoms): 215 to 386 s each on 16 vCPUs (Intel Xeon).", "RPBE single point on a slab in our DFT code, with a search for lower electronic states, 2 runs (124 to 151 atoms): 228 to 457 s each on 16 vCPUs (Intel Xeon).", "rev-vdW-DF2 relaxation of a held top in our DFT code, with the learned potential PET-MAD choosing the steps (151 atoms): 460 s on 16 vCPUs (AMD EPYC).", "a run of our DFT code that needed more memory (151 atoms): 619 s on 16 vCPUs (Intel Xeon).", "rev-vdW-DF2 single point on a slab in our DFT code, with a search for lower electronic states (151 atoms): 1,095 s on 32 vCPUs (Intel Xeon).", "rev-vdW-DF2 force constants of an adsorbate by finite differences in our DFT code, 5 runs (151 atoms): 1,279 to 5,042 s each on 16 vCPUs (AMD EPYC, Intel Xeon)."]}